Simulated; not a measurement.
{"material": "amorphous SiO₂/largely crystalline HfO₂ with an oxide layer of 50% Li and 50% Mg", "family": "dipole layers between amorphous silica and largely crystalline hafnia", "design": {"dopant": "Li", "codopant": "Mg", "share": 50}, "added_cations_1e14_per_cm2": {"Li": 3.63, "Mg": 3.63}, "method": "Learned potentials made this structure. NEP89 quenched the two films, and PET-MAD relaxed them, and then, with every mass set to 25 u, melted the middle of the stack at 5000 K, held it at 3200 K for 4.5 ps, cooled it to 1400 K in 9 ps and then to 100 K, and relaxed it. r²SCAN at 500 eV (PAW, Γ point, dipole correction) then relaxed it for up to 12 steps, towards 0.12 eV/Å. Atoms tagged 0 stayed where the potentials put them, and those tagged 2 moved as one body. The undoped stacks' and crystalline oxides' values were calculated beforehand in the DFT code, with the same PAW files. A threshold shift is the vacuum step of a blank, which is the same stack with a layer of HfO₂, less this stack's.", "check_against_measurements": "This method missed its check: for six elements, differences between mean shifts were 0.32 V off, where 0.25 was allowed and predicting no change gives 0.44. That supports a large change's direction, and not its size. The other quantities are unchecked. No measured shift was compared for Li.", "limits": "There is no silicon channel, gate metal or fixed charge, and the layer was put at the interface by hand. The potentials have no explicit long-range electrostatics. PET-MAD's energies favour large dipoles more than r²SCAN's do, so it probably exaggerates differences between layers. The slab's free faces can set its gap. The melt's height is fixed by an assumed volume for each oxide, which the added thickness mostly repeats.", "note": "This is one small glass. Its step scatters from glass to glass by 0.6 to 1.2 V, depending on the layer, so only the mean of many is a prediction. A state's shares are as the DFT code divides it among the atoms, and another division would give other shares.", "zero_of_the_shifts": "The blank only adds HfO₂ to HfO₂, which should shift nothing, yet its vacuum step lies 0.26 ± 0.05 V from that of the stack with no layer, for an unknown cause. So the zero of these shifts is unsure by about that much, and those from the blank were mostly more negative than the measured ones.", "threshold_shift_of_all_cells_V": {"mean": -0.678, "standard_error": 0.085, "cells": 128, "mean_from_the_stack_with_no_layer": -0.414}, "r2SCAN": {"vacuum_step_hafnia_less_silica_eV": -0.891, "slab_gap_eV": 4.083, "highest_filled_state_shares": {"O": 0.95, "Si": 0.0, "Hf": 0.05, "Mg": 0.0, "Li": 0.0}, "lowest_empty_state_shares": {"O": 0.37, "Si": 0.01, "Hf": 0.62, "Mg": 0.0, "Li": 0.0}, "threshold_shift_V": -0.531, "largest_force_left_eV_per_angstrom": 0.107, "dopants": {"Li": {"effective_coordination_number": 3.54, "oxygen_bond_angstrom": 1.933, "share_of_its_oxygens_on_Si": 0.53, "share_of_its_oxygens_on_Hf": 0.73}, "Mg": {"effective_coordination_number": 4.12, "oxygen_bond_angstrom": 2.013, "share_of_its_oxygens_on_Si": 0.8, "share_of_its_oxygens_on_Hf": 0.6}}, "Si_O_Si_bridges": 38, "oxygens_on_one_Si": 20, "O_O_bonds": 0}, "structure_from_the_learned_potentials": {"cell_angstrom": [10.5, 10.5, 28.0], "elements": "O O Si O O O O O O Si Si O Si Si Si O O O Si O O O Si O O O Si Si O O Si O O O Si O Si O O Si O O O O O Si O Si O Si Si O O Si Si Si O O O O O Si O O O O Si Si O O O O Hf Hf O Hf O O Hf O Hf O O Hf Hf O Hf O Hf O O O O O O Hf O O O O O Hf O Hf O O Hf Hf O O Hf O O O O O O O O O Hf O O O O Hf O O Hf Hf Hf O O Hf O Hf Hf O O O O O Hf O O Mg O O O Li O Mg O Mg Mg Li Li Li", "tags": "10000100011111010100010000011110100100011101110110011100100100010010101011121212111122212122221111112211112121212221212212112212111122222222112211111111111111", "positions_angstrom": [[5.074, 4.536, 10.292], [2.27, 1.735, 8.56], [4.449, 5.534, 6.363], [8.019, 7.15, 5.37], [8.524, 3.012, 6.595], [2.842, 5.975, 10.621], [5.318, 6.712, 5.622], [0.569, 9.319, 8.81], [6.514, 10.289, 7.86], [2.886, 0.772, 9.791], [2.903, 4.836, 17.943], [5.823, 8.523, 9.893], [7.765, 3.518, 11.528], [1.539, 2.284, 15.067], [6.81, 8.898, 8.678], [9.547, 7.091, 16.02], [5.598, 1.404, 5.998], [8.329, 9.049, 9.308], [6.651, 0.181, 6.262], [6.735, 7.722, 7.568], [9.37, 0.597, 8.014], [1.389, 1.351, 16.403], [8.494, 4.187, 7.707], [1.124, 5.967, 8.486], [9.398, 8.479, 7.061], [2.342, 7.92, 7.339], [1.857, 1.486, 6.973], [9.771, 3.955, 10.295], [4.087, 1.456, 10.49], [3.843, 0.564, 13.174], [9.918, 6.922, 14.479], [7.057, 4.287, 8.408], [7.527, 7.75, 11.824], [2.818, 5.676, 6.269], [5.484, 4.293, 8.752], [0.448, 7.188, 10.884], [4.62, 2.615, 6.495], [8.17, 0.663, 5.826], [8.886, 5.684, 7.291], [5.986, 8.018, 11.409], [2.385, 3.381, 18.407], [5.756, 9.342, 12.387], [1.88, 10.378, 6.741], [6.284, 0.611, 14.107], [9.344, 2.832, 11.44], [1.28, 6.043, 10.14], [4.791, 5.529, 7.958], [5.072, 10.126, 13.682], [9.647, 8.173, 13.492], [1.972, 9.331, 7.974], [1.638, 6.504, 7.019], [8.444, 4.864, 10.718], [1.393, 1.371, 13.664], [4.178, 5.454, 11.355], [9.27, 1.555, 6.691], [6.573, 7.714, 5.948], [3.498, 6.202, 14.888], [0.367, 1.914, 6.414], [4.869, 4.063, 5.763], [8.227, 2.694, 14.871], [4.868, 2.918, 8.097], [9.285, 6.987, 6.409], [3.149, 9.836, 8.966], [6.779, 2.48, 10.913], [9.59, 3.572, 8.735], [6.321, 9.27, 5.476], [2.286, 0.271, 12.8], [9.541, 9.507, 8.317], [1.93, 9.243, 13.266], [3.066, 2.214, 6.176], [0.69, 4.582, 10.623], [0.346, 6.641, 6.018], [6.633, 1.639, 15.893], [8.597, 9.959, 18.381], [4.336, 4.691, 17.278], [3.161, 0.642, 21.092], [4.751, 8.503, 17.504], [8.411, 9.733, 20.614], [4.87, 10.205, 18.411], [6.66, 7.328, 22.627], [2.618, 7.908, 14.906], [9.124, 5.687, 13.794], [10.25, 5.922, 18.906], [7.664, 4.593, 14.636], [10.161, 5.889, 21.104], [3.157, 4.515, 22.577], [8.414, 3.224, 22.2], [7.189, 2.827, 17.651], [4.912, 8.476, 22.198], [4.518, 8.965, 14.708], [1.412, 7.005, 20.811], [4.91, 1.76, 20.807], [4.911, 7.007, 20.809], [3.159, 9.765, 22.56], [1.648, 5.492, 17.084], [8.702, 6.687, 17.79], [10.22, 2.91, 18.365], [8.469, 0.812, 16.761], [6.518, 6.066, 15.827], [7.01, 5.842, 18.728], [10.159, 7.327, 22.626], [3.161, 5.888, 21.104], [5.142, 0.748, 16.757], [9.317, 2.785, 16.633], [7.5, 8.37, 17.524], [9.942, 8.32, 18.385], [6.66, 5.892, 21.101], [1.416, 1.61, 18.395], [10.165, 2.075, 22.62], [7.067, 4.2, 12.806], [8.411, 8.479, 22.199], [2.922, 6.095, 19.007], [8.416, 4.484, 20.621], [1.415, 1.759, 20.802], [1.406, 9.731, 20.613], [9.445, 10.287, 12.187], [6.663, 9.771, 22.57], [3.092, 0.556, 18.931], [4.916, 9.732, 20.614], [10.166, 4.517, 22.578], [1.256, 7.262, 18.307], [3.161, 2.072, 22.627], [0.296, 3.348, 15.271], [1.021, 6.666, 14.363], [4.906, 4.481, 20.621], [4.91, 3.224, 22.202], [6.752, 0.229, 18.986], [6.661, 4.518, 22.572], [6.07, 8.006, 16.09], [8.018, 9.31, 13.052], [6.288, 4.586, 17.386], [8.527, 4.718, 16.654], [8.41, 7.008, 20.81], [10.163, 0.64, 21.094], [6.661, 2.078, 22.623], [1.411, 8.475, 22.198], [6.661, 0.642, 21.095], [3.163, 7.325, 22.63], [10.16, 9.769, 22.569], [8.412, 1.759, 20.807], [5.899, 3.569, 15.406], [7.296, 8.815, 14.824], [1.414, 3.224, 22.2], [1.411, 4.48, 20.619], [1.929, 8.214, 16.71], [4.973, 2.756, 11.462], [1.886, 0.37, 11.191], [5.004, 6.803, 11.763], [4.111, 4.361, 12.535], [10.164, 1.429, 12.313], [10.264, 0.473, 18.971], [1.63, 4.993, 15.197], [2.759, 3.319, 14.969], [4.297, 4.416, 14.542], [0.351, 8.824, 11.954], [0.679, 4.313, 18.895], [8.951, 6.432, 11.767], [8.432, 3.078, 19.315]]}, "structure_after_r2SCAN": {"cell_angstrom": [10.5, 10.5, 28.0], "elements": "O O Si O O O O O O Si Si O Si Si Si O O O Si O O O Si O O O Si Si O O Si O O O Si O Si O O Si O O O O O Si O Si O Si Si O O Si Si Si O O O O O Si O O O O Si Si O O O O Hf Hf O Hf O O Hf O Hf O O Hf Hf O Hf O Hf O O O O O O Hf O O O O O Hf O Hf O O Hf Hf O O Hf O O O O O O O O O Hf O O O O Hf O O Hf Hf Hf O O Hf O Hf Hf O O O O O Hf O O Mg O O O Li O Mg O Mg Mg Li Li Li", "tags": "10000100011111010100010000011110100100011101110110011100100100010010101011121212111122212122221111112211112121212221212212112212111122222222112211111111111111", "positions_angstrom": [[5.1, 4.528, 10.289], [2.27, 1.735, 8.56], [4.449, 5.534, 6.363], [8.019, 7.15, 5.37], [8.524, 3.012, 6.595], [2.874, 5.942, 10.628], [5.318, 6.712, 5.622], [0.569, 9.319, 8.81], [6.514, 10.289, 7.86], [2.921, 0.778, 9.766], [3.184, 4.652, 17.635], [5.803, 8.449, 9.843], [7.773, 3.491, 11.434], [1.76, 2.249, 14.909], [6.81, 8.898, 8.678], [9.755, 6.862, 15.794], [5.598, 1.404, 5.998], [8.326, 9.055, 9.305], [6.651, 0.181, 6.262], [6.735, 7.722, 7.568], [9.37, 0.597, 8.014], [1.521, 1.249, 16.18], [8.494, 4.187, 7.707], [1.124, 5.967, 8.486], [9.398, 8.479, 7.061], [2.342, 7.92, 7.339], [1.857, 1.486, 6.973], [9.803, 3.94, 10.289], [4.124, 1.464, 10.459], [3.979, 0.526, 13.113], [10.114, 6.791, 14.242], [7.057, 4.287, 8.408], [7.585, 7.67, 11.714], [2.818, 5.676, 6.269], [5.484, 4.293, 8.752], [0.492, 7.176, 10.844], [4.62, 2.615, 6.495], [8.17, 0.663, 5.826], [8.886, 5.684, 7.291], [6.039, 7.934, 11.347], [2.678, 3.187, 18.091], [5.828, 9.282, 12.263], [1.88, 10.378, 6.741], [6.51, 0.494, 13.88], [9.354, 2.811, 11.409], [1.321, 6.017, 10.131], [4.791, 5.529, 7.958], [5.213, 10.067, 13.573], [9.735, 8.06, 13.324], [1.972, 9.331, 7.974], [1.638, 6.504, 7.019], [8.475, 4.854, 10.678], [1.542, 1.376, 13.51], [4.207, 5.413, 11.368], [9.27, 1.555, 6.691], [6.573, 7.714, 5.948], [3.745, 6.173, 14.754], [0.367, 1.914, 6.414], [4.869, 4.063, 5.763], [8.536, 2.516, 14.641], [4.868, 2.918, 8.097], [9.285, 6.987, 6.409], [3.149, 9.836, 8.966], [6.797, 2.476, 10.769], [9.59, 3.572, 8.735], [6.321, 9.27, 5.476], [2.421, 0.239, 12.708], [9.541, 9.507, 8.317], [2.056, 9.221, 13.18], [3.066, 2.214, 6.176], [0.726, 4.559, 10.617], [0.346, 6.641, 6.018], [6.953, 1.425, 15.703], [8.889, 9.72, 18.112], [4.606, 4.534, 16.928], [3.472, 0.376, 20.817], [4.989, 8.288, 17.32], [8.722, 9.468, 20.338], [5.166, 10.0, 18.172], [6.97, 7.063, 22.352], [2.811, 7.849, 14.75], [9.358, 5.53, 13.544], [10.547, 5.695, 18.651], [7.952, 4.43, 14.474], [10.471, 5.624, 20.828], [3.468, 4.25, 22.302], [8.725, 2.959, 21.925], [7.502, 2.576, 17.474], [5.223, 8.211, 21.922], [4.682, 8.895, 14.58], [1.723, 6.74, 20.536], [5.22, 1.494, 20.532], [5.222, 6.742, 20.534], [3.469, 9.5, 22.285], [1.923, 5.351, 16.83], [8.96, 6.464, 17.585], [10.498, 2.7, 18.166], [8.776, 0.591, 16.496], [6.757, 5.844, 15.626], [7.265, 5.622, 18.52], [10.47, 7.062, 22.351], [3.472, 5.623, 20.828], [5.442, 0.502, 16.496], [9.618, 2.572, 16.426], [7.746, 8.133, 17.31], [10.208, 8.088, 18.154], [6.971, 5.626, 20.825], [1.701, 1.411, 18.182], [10.475, 1.809, 22.345], [7.073, 4.116, 12.74], [8.722, 8.214, 21.923], [3.237, 5.859, 18.745], [8.727, 4.218, 20.345], [1.726, 1.494, 20.526], [1.717, 9.465, 20.338], [9.544, 10.273, 12.154], [6.974, 9.506, 22.294], [3.388, 0.352, 18.661], [5.227, 9.466, 20.339], [10.476, 4.252, 22.303], [1.538, 7.064, 18.121], [3.472, 1.806, 22.352], [0.535, 3.331, 15.082], [1.231, 6.612, 14.118], [5.217, 4.216, 20.346], [5.221, 2.959, 21.927], [7.059, 0.005, 18.718], [6.972, 4.252, 22.296], [6.268, 7.778, 15.902], [8.102, 9.259, 12.928], [6.566, 4.325, 17.212], [8.754, 4.493, 16.487], [8.72, 6.743, 20.534], [10.474, 0.374, 20.818], [6.972, 1.812, 22.348], [1.722, 8.209, 21.923], [6.972, 0.377, 20.82], [3.474, 7.06, 22.354], [10.471, 9.504, 22.293], [8.723, 1.494, 20.532], [6.218, 3.336, 15.279], [7.448, 8.71, 14.702], [1.724, 2.958, 21.924], [1.722, 4.214, 20.343], [2.155, 8.108, 16.557], [5.028, 2.73, 11.466], [1.956, 0.325, 11.129], [5.041, 6.757, 11.768], [4.155, 4.315, 12.536], [10.161, 1.459, 12.432], [10.562, 0.242, 18.698], [1.882, 4.935, 14.925], [3.016, 3.228, 14.855], [4.59, 4.351, 14.572], [0.458, 8.839, 11.884], [0.983, 4.107, 18.611], [9.078, 6.457, 11.632], [8.743, 2.798, 19.079]]}, "run_times": ["melt and quench of 2 cells with the learned potential PET-MAD, 64 runs (158 atoms): 2,810 to 4,881 s each on 4 vCPUs (AMD EPYC, Intel Xeon).", "r²SCAN relaxation, 128 runs (158 atoms): 86 to 916 s each on 16 vCPUs (AMD EPYC, Intel Xeon).", "HSE06 single point, 4 runs (158 atoms): 367 to 1,049 s each on 16 vCPUs (AMD EPYC, Intel Xeon)."]}